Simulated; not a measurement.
{"material": "amorphous SiO₂/largely crystalline HfO₂ with an oxide layer of Cs", "family": "dipole layers between amorphous silica and largely crystalline hafnia", "design": {"dopant": "Cs", "codopant": null, "share": 50}, "added_cations_1e14_per_cm2": {"Cs": 7.26}, "method": "Learned potentials made this structure. NEP89 quenched the two films, and PET-MAD relaxed them, and then, with every mass set to 25 u, melted the middle of the stack at 5000 K, held it at 3200 K for 4.5 ps, cooled it to 1400 K in 9 ps and then to 100 K, and relaxed it. r²SCAN at 500 eV (PAW, Γ point, dipole correction) then relaxed it for up to 12 steps, towards 0.12 eV/Å. Atoms tagged 0 stayed where the potentials put them, and those tagged 2 moved as one body. The undoped stacks' and crystalline oxides' values were calculated beforehand in the DFT code, with the same PAW files. A threshold shift is the vacuum step of a blank, which is the same stack with a layer of HfO₂, less this stack's.", "check_against_measurements": "This method missed its check: for six elements, differences between mean shifts were 0.32 V off, where 0.25 was allowed and predicting no change gives 0.44. That supports a large change's direction, and not its size. The other quantities are unchecked. No measured shift was compared for Cs.", "limits": "There is no silicon channel, gate metal or fixed charge, and the layer was put at the interface by hand. The potentials have no explicit long-range electrostatics. PET-MAD's energies favour large dipoles more than r²SCAN's do, so it probably exaggerates differences between layers. The slab's free faces can set its gap. The melt's height is fixed by an assumed volume for each oxide, which the added thickness mostly repeats.", "note": "This is one small glass. Its step scatters from glass to glass by 0.6 to 1.2 V, depending on the layer, so only the mean of many is a prediction. A state's shares are as the DFT code divides it among the atoms, and another division would give other shares.", "zero_of_the_shifts": "The blank only adds HfO₂ to HfO₂, which should shift nothing, yet its vacuum step lies 0.26 ± 0.05 V from that of the stack with no layer, for an unknown cause. So the zero of these shifts is unsure by about that much, and those from the blank were mostly more negative than the measured ones.", "threshold_shift_of_all_cells_V": {"mean": -2.41, "standard_error": 0.131, "cells": 118, "mean_from_the_stack_with_no_layer": -2.133}, "left_out_of_the_mean_because": "the gap was under 0.2 eV", "r2SCAN": {"vacuum_step_hafnia_less_silica_eV": 3.564, "slab_gap_eV": 0.053, "highest_filled_state_shares": {"Si": 0.01, "O": 0.93, "Hf": 0.03, "Cs": 0.04}, "lowest_empty_state_shares": {"Si": 0.32, "O": 0.66, "Hf": 0.0, "Cs": 0.02}, "threshold_shift_V": -4.831, "largest_force_left_eV_per_angstrom": 0.192, "dopants": {"Cs": {"effective_coordination_number": 4.64, "oxygen_bond_angstrom": 2.974, "share_of_its_oxygens_on_Si": 0.38, "share_of_its_oxygens_on_Hf": 0.58}}, "Si_O_Si_bridges": 46, "oxygens_on_one_Si": 2, "O_O_bonds": 1}, "structure_from_the_learned_potentials": {"cell_angstrom": [10.5, 10.5, 31.0], "elements": "Si O Si O O O O O O Si O O Si O O O Si O O O Si O O O Si O O O O O Si O Si Si Si Si Si Si O O O O O Si Si O O O Si O O Si O Si Si O O Si O Si O O O O Si O O O O O Si O O O O Hf O O O O Hf O O Hf O Hf Hf O O O O O Hf O Hf O Hf O Hf Hf Hf O Hf O Hf O Hf O Hf O O Hf O O Hf O Hf O O O O O O Hf Hf Hf Hf O O O O Hf O O O O O O O O O Hf O O Cs O Cs Cs Cs Cs Cs O O Cs O Cs", "tags": "110101100111101110000000111110101111000111001001001010011001101110010001122221121222121211112112111212122211222112112211121112211222222211112212111111111111", "positions_angstrom": [[10.308, 6.938, 12.353], [1.003, 6.119, 11.496], [9.562, 9.841, 6.784], [1.098, 0.306, 10.811], [8.583, 8.67, 6.176], [6.843, 7.648, 12.807], [2.912, 1.848, 12.119], [3.155, 3.699, 8.339], [9.185, 4.072, 6.079], [2.609, 5.822, 11.648], [3.496, 0.636, 9.841], [9.736, 0.444, 12.518], [6.424, 8.168, 9.825], [2.905, 9.26, 8.071], [2.889, 8.72, 10.626], [6.304, 3.164, 10.591], [3.627, 9.547, 9.448], [1.441, 1.63, 7.774], [7.373, 2.01, 6.258], [2.531, 6.176, 7.789], [7.741, 3.559, 6.71], [5.068, 5.57, 8.068], [2.299, 7.861, 5.848], [6.284, 1.317, 8.53], [2.315, 1.38, 10.718], [1.58, 2.712, 10.074], [1.891, 9.5, 12.895], [5.062, 8.828, 9.212], [7.171, 10.344, 12.398], [8.574, 0.166, 7.8], [3.449, 3.066, 13.124], [7.752, 3.458, 8.365], [3.183, 8.669, 12.222], [7.157, 2.354, 9.482], [6.473, 3.374, 12.216], [6.296, 9.018, 12.024], [7.122, 0.737, 7.273], [2.515, 6.272, 6.171], [0.587, 4.054, 7.794], [4.7, 9.25, 12.496], [5.099, 3.04, 12.954], [3.323, 5.679, 10.169], [2.121, 0.061, 5.87], [1.067, 1.28, 6.205], [7.303, 6.36, 11.87], [4.037, 5.784, 5.694], [10.129, 0.573, 5.871], [10.316, 8.494, 11.702], [3.575, 5.255, 8.623], [0.416, 9.106, 7.295], [6.872, 4.927, 12.498], [7.108, 8.424, 6.874], [10.364, 6.784, 13.897], [5.492, 5.781, 6.508], [1.964, 9.177, 6.745], [7.72, 2.385, 12.72], [2.873, 2.928, 14.56], [1.657, 3.068, 8.511], [7.347, 8.009, 8.434], [8.25, 0.995, 11.987], [8.915, 6.337, 11.663], [6.373, 9.893, 6.715], [3.198, 7.074, 12.544], [2.9, 4.46, 12.421], [0.5, 9.923, 12.02], [0.985, 2.749, 5.496], [1.237, 5.369, 5.623], [8.212, 1.435, 10.387], [6.233, 7.219, 6.242], [6.572, 4.59, 6.182], [0.334, 4.105, 6.193], [6.576, 6.611, 10.413], [9.243, 6.867, 19.818], [2.404, 8.175, 23.683], [0.641, 3.242, 25.498], [4.153, 7.062, 23.97], [5.898, 5.655, 23.484], [0.6, 1.606, 21.749], [4.08, 1.549, 21.809], [7.657, 0.435, 25.435], [5.85, 0.303, 21.316], [4.149, 3.246, 25.497], [0.647, 0.433, 25.441], [4.146, 1.811, 23.972], [7.646, 4.315, 21.927], [0.653, 7.059, 23.977], [9.257, 5.662, 21.41], [7.645, 3.244, 25.494], [1.989, 3.984, 20.259], [9.551, 9.379, 19.599], [4.132, 9.552, 21.755], [2.348, 1.443, 19.758], [9.395, 4.394, 25.071], [5.952, 1.892, 19.986], [6.057, 5.553, 21.217], [2.391, 0.398, 23.486], [9.405, 0.099, 21.284], [4.058, 3.149, 18.108], [7.743, 2.978, 20.451], [2.395, 4.394, 25.072], [2.352, 0.127, 21.354], [5.897, 2.926, 23.676], [0.66, 8.042, 19.736], [4.145, 5.685, 25.438], [0.643, 1.808, 23.969], [4.159, 8.494, 25.498], [7.659, 8.263, 19.664], [0.68, 6.507, 21.671], [5.898, 4.395, 25.066], [7.652, 8.494, 25.496], [5.903, 8.178, 23.675], [4.183, 8.229, 20.274], [0.419, 2.811, 17.881], [9.396, 5.654, 23.491], [2.597, 5.561, 21.325], [10.068, 2.447, 16.793], [9.406, 9.647, 25.067], [9.406, 8.176, 23.683], [4.355, 4.407, 21.145], [9.204, 1.563, 19.813], [5.619, 9.587, 19.643], [0.658, 8.491, 25.504], [5.869, 7.034, 19.788], [3.987, 2.79, 19.942], [0.57, 2.582, 19.878], [7.648, 1.81, 23.965], [5.906, 9.644, 25.067], [7.626, 6.883, 21.825], [7.576, 8.376, 17.754], [5.9, 0.402, 23.484], [7.644, 5.687, 25.444], [7.653, 7.061, 23.971], [4.149, 0.435, 25.44], [2.394, 2.922, 23.686], [9.401, 0.401, 23.48], [2.389, 5.65, 23.488], [2.466, 9.262, 19.756], [2.695, 6.752, 19.777], [4.222, 6.851, 21.864], [0.729, 7.58, 17.918], [0.647, 5.683, 25.448], [2.404, 9.644, 25.072], [7.64, 1.544, 21.913], [9.395, 2.929, 23.678], [0.028, 3.604, 14.053], [0.642, 9.519, 21.572], [2.266, 5.083, 17.178], [5.516, 6.916, 16.812], [9.909, 8.918, 15.985], [2.598, 1.026, 16.792], [7.253, 0.882, 17.438], [9.643, 4.053, 20.267], [7.603, 9.626, 21.28], [10.021, 6.649, 8.88], [6.781, 4.509, 19.579], [9.037, 5.308, 17.484]]}, "structure_after_r2SCAN": {"cell_angstrom": [10.5, 10.5, 31.0], "elements": "Si O Si O O O O O O Si O O Si O O O Si O O O Si O O O Si O O O O O Si O Si Si Si Si Si Si O O O O O Si Si O O O Si O O Si O Si Si O O Si O Si O O O O Si O O O O O Si O O O O Hf O O O O Hf O O Hf O Hf Hf O O O O O Hf O Hf O Hf O Hf Hf Hf O Hf O Hf O Hf O Hf O O Hf O O Hf O Hf O O O O O O Hf Hf Hf Hf O O O O Hf O O O O O O O O O Hf O O Cs O Cs Cs Cs Cs Cs O O Cs O Cs", "tags": "110101100111101110000000111110101111000111001001001010011001101110010001122221121222121211112112111212122211222112112211121112211222222211112212111111111111", "positions_angstrom": [[10.354, 6.933, 12.31], [1.033, 6.119, 11.404], [9.562, 9.841, 6.784], [1.118, 0.305, 10.792], [8.583, 8.67, 6.176], [6.9, 7.66, 12.787], [2.971, 1.854, 12.088], [3.155, 3.699, 8.339], [9.185, 4.072, 6.079], [2.625, 5.811, 11.635], [3.498, 0.655, 9.809], [9.744, 0.424, 12.464], [6.41, 8.165, 9.82], [2.905, 9.26, 8.071], [2.914, 8.717, 10.605], [6.318, 3.169, 10.577], [3.627, 9.569, 9.447], [1.441, 1.63, 7.774], [7.373, 2.01, 6.258], [2.531, 6.176, 7.789], [7.741, 3.559, 6.71], [5.068, 5.57, 8.068], [2.299, 7.861, 5.848], [6.284, 1.317, 8.53], [2.325, 1.393, 10.722], [1.572, 2.712, 10.065], [1.925, 9.507, 12.859], [5.079, 8.875, 9.197], [7.175, 10.359, 12.304], [8.574, 0.166, 7.8], [3.486, 3.065, 13.117], [7.752, 3.458, 8.365], [3.195, 8.662, 12.208], [7.167, 2.354, 9.484], [6.505, 3.382, 12.206], [6.324, 9.009, 12.029], [7.122, 0.737, 7.273], [2.515, 6.272, 6.171], [0.587, 4.054, 7.794], [4.729, 9.236, 12.437], [5.138, 3.048, 12.934], [3.364, 5.688, 10.156], [2.121, 0.061, 5.87], [1.067, 1.28, 6.205], [7.345, 6.371, 11.864], [4.037, 5.784, 5.694], [10.129, 0.573, 5.871], [10.367, 8.488, 11.631], [3.575, 5.255, 8.623], [0.416, 9.106, 7.295], [6.912, 4.936, 12.46], [7.108, 8.424, 6.874], [10.459, 6.766, 13.834], [5.492, 5.781, 6.508], [1.964, 9.177, 6.745], [7.748, 2.385, 12.677], [2.951, 2.909, 14.551], [1.657, 3.068, 8.511], [7.347, 8.009, 8.434], [8.285, 1.005, 11.956], [8.942, 6.364, 11.6], [6.373, 9.893, 6.715], [3.218, 7.069, 12.508], [2.941, 4.45, 12.383], [0.525, 9.914, 12.009], [0.985, 2.749, 5.496], [1.237, 5.369, 5.623], [8.24, 1.44, 10.348], [6.233, 7.219, 6.242], [6.572, 4.59, 6.182], [0.334, 4.105, 6.193], [6.577, 6.631, 10.416], [9.626, 7.529, 19.868], [2.764, 8.858, 23.736], [1.0, 3.924, 25.551], [4.512, 7.744, 24.023], [6.258, 6.338, 23.537], [0.958, 2.281, 21.799], [4.427, 2.243, 21.843], [8.017, 1.118, 25.488], [6.211, 0.985, 21.394], [4.508, 3.928, 25.55], [1.007, 1.115, 25.494], [4.506, 2.493, 24.025], [8.01, 4.989, 21.967], [1.012, 7.741, 24.03], [9.623, 6.333, 21.468], [8.004, 3.927, 25.547], [2.362, 4.67, 20.276], [9.877, 10.045, 19.664], [4.489, 10.233, 21.818], [2.699, 2.128, 19.827], [9.755, 5.077, 25.124], [6.305, 2.572, 20.062], [6.41, 6.215, 21.328], [2.751, 1.081, 23.539], [9.741, 0.79, 21.345], [4.495, 3.746, 18.148], [8.123, 3.656, 20.482], [2.754, 5.076, 25.124], [2.702, 0.81, 21.427], [6.256, 3.609, 23.729], [1.015, 8.726, 19.849], [4.505, 6.368, 25.491], [1.002, 2.491, 24.022], [4.519, 9.176, 25.551], [8.001, 8.891, 19.78], [1.047, 7.194, 21.704], [6.257, 5.078, 25.118], [8.012, 9.177, 25.549], [6.263, 8.861, 23.728], [4.53, 8.91, 20.343], [0.82, 3.463, 17.918], [9.755, 6.337, 23.544], [2.951, 6.241, 21.385], [10.477, 2.935, 16.881], [9.765, 10.329, 25.12], [9.766, 8.859, 23.736], [4.711, 5.093, 21.18], [9.581, 2.233, 19.852], [5.955, 10.275, 19.704], [1.017, 9.174, 25.557], [6.199, 7.692, 19.908], [4.321, 3.465, 20.026], [0.917, 3.267, 19.951], [8.008, 2.493, 24.018], [6.265, 10.326, 25.12], [7.996, 7.567, 21.852], [7.861, 8.889, 17.872], [6.26, 1.084, 23.537], [8.003, 6.37, 25.496], [8.012, 7.744, 24.024], [4.509, 1.118, 25.493], [2.754, 3.605, 23.739], [9.761, 1.084, 23.533], [2.749, 6.333, 23.541], [2.823, 9.956, 19.821], [3.052, 7.427, 19.823], [4.557, 7.525, 21.921], [1.081, 8.386, 17.982], [1.006, 6.366, 25.501], [2.764, 10.326, 25.125], [8.015, 2.227, 21.95], [9.754, 3.611, 23.731], [0.117, 3.72, 14.331], [0.988, 10.189, 21.603], [2.565, 5.768, 17.32], [6.02, 6.436, 17.422], [9.98, 10.234, 16.732], [2.808, 1.411, 17.097], [6.681, 1.494, 17.497], [10.022, 4.733, 20.328], [7.94, 10.306, 21.347], [10.018, 6.637, 8.897], [7.14, 5.186, 19.628], [9.595, 6.284, 17.415]]}, "run_times": ["melt and quench of 2 cells with the learned potential PET-MAD, 64 runs (156 atoms): 2,062 to 5,764 s each on 4 vCPUs (AMD EPYC, Intel Xeon).", "r²SCAN relaxation, 125 runs (156 atoms): 145 to 1,074 s each on 16 vCPUs (AMD EPYC, Intel Xeon).", "HSE06 single point, 4 runs (156 atoms): 440 to 993 s each on 16 vCPUs (AMD EPYC, Intel Xeon)."]}